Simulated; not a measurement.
{"formula": "Y2ZrRu", "space_group": "Imm2", "property": "Mössbauer parameters", "of": {"nucleus": "99Ru"}, "method": {"name": "r²SCAN", "program": "dft", "known_error": "In our tests its isomer shifts missed 11 measured ones by 0.06 mm/s on average, of a range of 1.9."}, "notes": ["The parameters are for atoms at rest. Velocities are for the γ ray of 89.4 keV. The coupling is eQVzz, for the excited level's tabulated quadrupole moment Q of +231 mb (Stone, IAEA, INDC(NDS)-0833, 2021).", "The isomer shift is against Ru metal, from the density at the nucleus by a straight line that is fitted to the measured shifts of 11 sites. Four of those are complex ions, which we calculated in salts of our own choice. We haven't compared this nucleus's calculated couplings with measured ones."], "structure": {"cell": {"a": 3.506, "b": 5.241, "c": 10.519}, "sites": [["Y", "2a", 0, 0, 0], ["Y", "2b", 0, 0.5, 0.2035], ["Zr", "2a", 0, 0, 0.4002], ["Ru", "2b", 0, 0.5, 0.7185]], "relaxed_in": "r²SCAN", "starting_structure": "a calculated one from the Alexandria database"}, "values": {"sites": {"Ru": {"isomer_shift_mm_per_s": 0.05, "quadrupole_coupling_mm_per_s": -0.88, "Vzz_1e21_V_per_m2": -11.3, "asymmetry": 0.52, "Vzz_axis": "along b"}}}, "ground_state": {"method": "r²SCAN", "program": "dft", "energy_above_hull_meV_per_atom": 116, "magnetic_order": "none"}, "notes_on_the_results": {"notes": ["By Löwdin's projections, Ru's d orbitals hold 7.51 electrons, and dxy + dx²−y² − (dxz + dyz)/2 − dz² is −0.05, with z along the axis of Vzz. These counts move charge from anions to cations, so they compare only between sites with like neighbours, and to about 0.03 electron. A positive imbalance makes Vzz more positive, but uneven p orbitals, which aren't counted, often outweigh it."]}, "run_times": {"this_property": ["r²SCAN single point with electric field gradients, 2 runs (4 atoms): 16 s (4,096 k-points) and 30 s (11,664 k-points) on 16 vCPUs (AMD EPYC).", "r²SCAN single point (4 atoms, 2,560 k-points): 42 s on 4 vCPUs (AMD EPYC).", "Together these used 15 vCPU-minutes."]}}